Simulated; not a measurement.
{"formula": "AmNi2GeP", "space_group": "I4mm", "property": "relaxed structure and formation energy", "method": {"name": "r²SCAN", "program": "dft", "known_error": "On compounds of Pa to Cm in our tests, with or without rVV10, it missed over 50 measured formation enthalpies by 0.07 to 0.08 eV per atom and 147 volumes by 2.2% on average."}, "notes": ["DFT took every step of the relaxation. No distortion of lower symmetry was looked for, except any that an order of spins or orbitals brings, so the crystal may be unstable against one.", "The values with spin–orbit coupling rest on a further run, with no atom moved and the spins started along c. All the others leave it out. With Pa to Cm we haven't tested the coupling's effect on the formation energy against measurement, and it can differ much between functionals and between programs.", "The hull is built from a list of measured and predicted phases of these elements, in the same method. Most of those were relaxed by a learned potential and then loosely by DFT, which in a few left the potential's cell as it was.", "In our tests the cohesive energies of 22 transition metals missed by 0.4 eV per atom on average, and a compound carries its elements' errors in proportion.", "In our tests the cohesive energies of Th to Cm missed by up to 1 eV per atom.", "The density takes Am's mass number as 243.", "The states at the Fermi level are averaged over about 0.1 eV.", "Our list of phases has no other structure of this formula, so none was compared.", "Nearly all the compounds of Am from which the hull is built are copies of like elements' compounds, so a missing competing phase is likelier than usual.", "A partly filled 5f shell has several states in r²SCAN, and a calculation can end in one that is up to 0.1 eV per atom above the lowest, with another gap and another ranking of the magnetic orders. In our tests, r²SCAN's volumes for metals with moments on americium ran from 4 to 15% too large. In our tests against measurement, r²SCAN bound trivalent americium too weakly, by about 0.8 eV for each Am atom, and tetravalent by 0.4. So it can make americium divalent where it really isn't.", "The moments on americium are the spins alone, without the orbital moment. In trivalent americium, the usual kind, the orbital moment cancels the spin, so americium may really have no moment.", "Americium has no stable isotope, so this crystal is radioactive.", "DFT can miss strong correlation in the 5f bands of americium, so the real states at the Fermi level may be quite different.", "r²SCAN can give a metal moments that are too large, or that the real one lacks, and can choose the wrong order."], "values": {"formation_energy_eV_per_atom": -0.773, "energy_above_hull_meV_per_atom": 0, "cohesive_energy_eV_per_atom": 4.54, "band_gap_eV": 0.0, "states_at_fermi_level_per_eV_per_atom": 0.71, "unenhanced_sommerfeld_coefficient_mJ_per_K2_per_mol_of_atoms": 1.68, "density_g_per_cm3": 9.95, "volume_Å3_per_atom": 15.5, "magnetic_order": "antiferromagnetic", "kind_of_order_is_decided_in_this_method": true, "net_moment_μB_per_formula_unit": 0.0, "formation_energy_with_spin_orbit_eV_per_atom": -0.789, "band_gap_with_spin_orbit_eV": 0.0, "states_at_fermi_level_with_spin_orbit_per_eV_per_atom": 0.81, "dimensions_of_bonding": 3, "is_polar": true, "nearest_neighbours_Å": {"Ni–P": 2.27, "Ni–Ge": 2.36, "Am–Ni": 3.07}, "neighbours": {"Am": "8 Ni (4 at 3.07 and 4 at 3.22 Å), 4 Ge at 3.09 Å and 4 P at 3.09 Å [1 more P at 3.60 Å]", "Ni": "2 P at 2.27 Å, 2 Ge at 2.36 Å, 4 Ni at 2.82 Å and 4 Am (2 at 3.07 and 2 at 3.22 Å)", "Ge": "4 Ni at 2.36 Å, 1 P at 2.53 Å and 4 Am at 3.09 Å [1 more Am at 3.60 Å]", "P": "4 Ni at 2.27 Å, 1 Ge at 2.53 Å and 4 Am at 3.09 Å"}, "shortest_distances_of_other_pairs_Å": {"Am–Am": 3.99, "Ge–Ge": 3.99}, "lowest_mixture_of_other_formulas": [{"formula": "Am2Ni4Ge3P", "space_group": "P4mm", "share_of_atoms": 0.667, "formation_energy_eV_per_atom": -0.668, "structure_is_by_analogy": true}, {"formula": "AmNi2P2", "space_group": "Pnma", "share_of_atoms": 0.333, "formation_energy_eV_per_atom": -0.968, "structure_is_by_analogy": true}], "energy_above_that_mixture_meV_per_atom": -5}, "structure": {"cell": {"a": 3.992, "c": 9.725}, "sites": [["Am", "2a", 0, 0, 0], ["Ni", "4b", 0, 0.5, 0.2403], ["Ge", "2a", 0, 0, 0.37], ["P", "2a", 0, 0, 0.6301]], "relaxed_in": "r²SCAN", "before_relaxation": {"source": "a calculated one, made by putting other elements into a structure from the Materials Project or the Crystallography Open Database, with its cell estimated from like compounds, by learned potentials and a fit to DFT's volumes", "space_group": "I4mm", "cell": {"a": 4.003, "c": 9.746}, "sites": [["Am", "2a", 0, 0, 0], ["Ni", "4b", 0, 0.5, 0.2414], ["Ge", "2a", 0, 0, 0.3688], ["P", "2a", 0, 0, 0.6331]]}}, "notes_on_the_results": {"notes": ["Through its 4 P, Am shares edges with 4 Am, and corners with 4 Am (Am–P–Am 132°). That count leaves out Ni and Ge.", "The formation energy is relative to distorted double hcp Am (antiferromagnetic in r²SCAN, unlike the real metal), ferromagnetic fcc Ni, diamond Ge and black P (measured enthalpies usually start from red P or else from white P, which lies higher).", "The relaxed crystal is itself among the listed phases, one built by analogy with a form of LaNi₂GeP."]}, "run_times": {"relaxation_and_ground_state": ["r²SCAN single point, 7 runs (spin-polarised): from 12 s (5 atoms, 392 k-points, light settings) to 40 s (5 atoms, 1,125 k-points) on 4 vCPUs, summing to 3.1 min.", "r²SCAN single point, 2 runs (10 atoms, spin-polarised): 14 s (588 k-points) and 33 s (256 k-points, light settings) on 16 vCPUs (AMD EPYC).", "r²SCAN relaxation (5 atoms, 512 k-points, spin-polarised, 6 steps): 2.7 min on 4 vCPUs (Intel Xeon).", "r²SCAN single point with band energies (10 atoms, 588 k-points, bands at 156 k-points, spin-polarised): 29 s on 16 vCPUs (AMD EPYC).", "r²SCAN single point with density of states (10 atoms, 150 k-points, 1,200-point k-mesh for the density of states, spin-polarised): 16 s on 16 vCPUs (AMD EPYC).", "r²SCAN+SOC single point with density of states (10 atoms, 150 k-points, 1,200-point k-mesh for the density of states): 82 s on 16 vCPUs (AMD EPYC).", "Together these used 69 vCPU-minutes."]}}